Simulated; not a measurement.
{"formula": "Tl3CeAc2Te6", "space_group": "C2/m", "property": "Bader charges", "method": {"name": "r²SCAN+rVV10, with Bader's analysis of the density", "program": "our DFT code", "known_error": "In our tests on over 100 crystals, our DFT code's and VASP's mean charges of an element differed by 0.01 e in the median, and by about 0.3 e at most, in perchlorates, where our DFT code's match a calculation with all the electrons."}, "notes": ["A Bader charge is not an oxidation state: in a salt it's usually smaller, and in an alloy it also counts how the atoms share the space.", "Our own script averages the atoms' charges, and gives any maximum of the density on a bond between two like atoms of a non-metal or metalloid to those atoms.", "The values leave out spin–orbit coupling.", "The remaining notes are on the crystal's structure and ground state.", "r²SCAN leaves the 4f electron of trivalent Ce at the Fermi level, which can make an insulator a metal. A partly filled 4f shell has several states in r²SCAN, and a calculation can end in one that is up to 0.1 eV per atom above the lowest.", "r²SCAN+rVV10 can choose the wrong magnetic order, or give one to a crystal that really has none."], "caution": "The crystal's structure or ground state is in some doubt; see the notes after the results.", "structure": {"cell": {"a": 8.175, "b": 14.152, "c": 8.479, "beta": 108.74}, "sites": [["Tl", "2a", 0, 0, 0], ["Tl", "4g", 0, 0.331, 0], ["Ce", "2d", 0, 0.5, 0.5], ["Ac", "4h", 0, 0.1663, 0.5], ["Te", "4i", 0.2538, 0, 0.7313], ["Te", "8j", 0.2378, 0.3383, 0.7285]], "relaxed_in": "r²SCAN+rVV10", "starting_structure": "a calculated one from the Alexandria database"}, "values": {"mean_charges_e": {"Tl": 0.49, "Ce": 1.7, "Ac": 1.89, "Te": -1.16}, "mean_basin_volumes_Å3": {"Tl": 33.3, "Ce": 23.3, "Ac": 27.7, "Te": 47.6}}, "ground_state": {"method": "r²SCAN+rVV10", "program": "our DFT code", "energy_above_hull_meV_per_atom": 20, "magnetic_order": "ferromagnetic", "kind_of_order_is_decided_in_this_method": false}, "notes_on_the_results": {"notes": ["The remaining notes are on the crystal's structure and ground state.", "The magnetic order is undecided, since the lowest states are too close to rank with confidence. The spins lie 8.2 Å or more apart and hardly couple, so they would be paramagnetic at all but the lowest temperatures.", "Beside the open 4f shell of trivalent Ce, the gap in r²SCAN+rVV10 usually opens at the 4f levels, and one of this size was typically a third of HSE06's in our tests."]}, "run_times": {"this_property": ["Our DFT code, r²SCAN+rVV10 single point with Bader charges (12 atoms, 100 k-points, spin-polarised): 11 min on 16 vCPUs (Intel Xeon)."]}}